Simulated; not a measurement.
{"formula": "NbSeS", "space_group": "R3m", "property": "relaxed structure and formation energy", "method": {"name": "r²SCAN+rVV10", "program": "dft", "known_error": "On layered crystals in our tests, it missed measured formation enthalpies by 0.08 eV per atom and volumes by 1.9% on average. Its competing phases and elements may have used one too. Put on one zero, their energies agreed within 0.13 meV per atom in nine of ten, but about one magnetic run in fifty ended in another state."}, "notes": ["A learned potential took the relaxation's first steps, and DFT finished it. No distortion of lower symmetry was looked for, except any that an order of spins or orbitals brings, so the crystal may be unstable against one.", "The hull is built from a list of measured and predicted phases of these elements, in the same method. Most of those were relaxed by a learned potential and then loosely by DFT, which in a few left the potential's cell as it was.", "In our tests the cohesive energies of 22 transition metals missed by 0.4 eV per atom on average, and a compound carries its elements' errors in proportion.", "The formation energy is relative to bcc Nb, trigonal Se and orthorhombic S₈.", "Its gap is called direct or indirect in the zone of the magnetic cell, which is 4 times as large as the crystal's primitive cell and folds its bands.", "r²SCAN+rVV10 can choose the wrong magnetic order, or give one to a crystal that really has none."], "caution": "Some of these results are doubtful; see the notes after them.", "values": {"formation_energy_eV_per_atom": -1.118, "energy_above_hull_meV_per_atom": 9, "cohesive_energy_eV_per_atom": 5.3, "band_gap_eV": 0.23, "gap_is_direct": false, "least_direct_gap_eV": 0.32, "density_g_per_cm3": 5.38, "volume_Å3_per_atom": 20.97, "magnetic_order": "antiferromagnetic", "kind_of_order_is_decided_in_this_method": true, "net_moment_μB_per_formula_unit": 0.0, "dimensions_of_bonding": 2, "is_polar": true, "nearest_neighbours_Å": {"Nb–S": 2.47, "Nb–Se": 2.61}, "neighbours": {"Nb": "3 S at 2.47 Å, 3 Se at 2.61 Å and 6 Nb at 3.40 Å [NbS₃Se₃ trigonal prism]", "Se": "3 Nb at 2.61 Å", "S": "3 Nb at 2.47 Å"}, "lowest_mixture_of_other_formulas": [{"formula": "Nb3S5", "space_group": "P1", "share_of_atoms": 0.533, "formation_energy_eV_per_atom": -1.335, "structure_is_from": "the Materials Project"}, {"formula": "NbSe3", "space_group": "P2_1/m", "share_of_atoms": 0.267, "formation_energy_eV_per_atom": -0.801, "structure_is_from": "the Materials Project"}, {"formula": "NbSe2", "space_group": "P6_3/mmc", "share_of_atoms": 0.2, "formation_energy_eV_per_atom": -1.009, "structure_is_from": "the Materials Project"}], "energy_above_that_mixture_meV_per_atom": 9}, "structure": {"cell": {"a": 3.404, "c": 18.809}, "sites": [["Nb", "3a", 0, 0, 0], ["Se", "3a", 0, 0, 0.4247], ["S", "3a", 0, 0, 0.2534]], "relaxed_in": "r²SCAN+rVV10", "before_relaxation": {"source": "a calculated one from the Open Quantum Materials Database", "space_group": "R3m", "cell": {"a": 3.413, "c": 19.143}, "sites": [["Nb", "3a", 0, 0, 0], ["Se", "3a", 0, 0, 0.4243], ["S", "3a", 0, 0, 0.2544]]}}, "notes_on_the_results": {"notes": ["Through its 3 Se and 3 S, Nb shares edges with 6 Nb.", "The strongest bonds, judged by their lengths, form layers, and the shortest contact between those is Se–S at 3.63 Å.", "Another structure of this formula, one from the Materials Project in space group P-3m1, lies 2 meV per atom above the crystal, which counts as a tie, and has nearly the same volume.", "In its magnetic order, a distortion shifts atoms by up to 0.01 Å, which is averaged out in the structure that is given.", "Calculated moments can open a gap as narrow as this crystal's in one that is really a metal, as r²SCAN's do in TaSe₂, though a real gap may also be wider."]}, "run_times": {"relaxation_and_ground_state": ["The learned potential PET-MAD, first guess at the structure, which DFT may not use (3 atoms): 10 s on 4 vCPUs (Intel Xeon).", "r²SCAN+rVV10 single point, 6 runs: from 7 s (3 atoms, 864 k-points, light settings) to 16 s (3 atoms, 1,600 k-points, spin-polarised, light settings) on 4 vCPUs (AMD EPYC), summing to 69 s.", "r²SCAN+rVV10 single point, 8 runs (spin-polarised, light settings): from 9 s (12 atoms, 256 k-points) to 27 s (12 atoms, 400 k-points) on 16 vCPUs (AMD EPYC), summing to 2.3 min.", "r²SCAN+rVV10 relaxation (3 atoms, 578 k-points, spin-polarised, 7 steps): 21 s on 4 vCPUs (AMD EPYC).", "r²SCAN+rVV10 relaxation, 4 runs (spin-polarised): from 23 s (12 atoms, 80 k-points, 6 steps) to 86 s (12 atoms, 1,200 k-points, 2 steps) on 16 vCPUs (AMD EPYC), summing to 2.9 min.", "r²SCAN+rVV10 single point with band energies, 3 runs (12 atoms, 1,200 k-points, spin-polarised): from 75 s (bands at 41 k-points) to 1.8 min (bands at 170 k-points) on 16 vCPUs (AMD EPYC), summing to 4.3 min.", "Together these used 2.6 vCPU-hours."]}}